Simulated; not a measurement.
{"formula": "K6BrCl5", "space_group": "C2/m", "property": "relaxed structure and formation energy", "method": {"name": "r²SCAN+rVV10", "program": "dft"}, "notes": ["A learned potential took the relaxation's first steps, and DFT finished it. No distortion of lower symmetry was looked for, except any that an order of spins or orbitals brings, so the crystal may be unstable against one.", "The hull is built from a list of measured and predicted phases of these elements, in the same method. Most of those were relaxed by a learned potential and then loosely by DFT, which in a few left the potential's cell as it was.", "A label such as K1 counts that element's sites, in the structure's order.", "The formation energy is relative to bcc K, solid Br₂ and Cl₂ molecules.", "Our list of phases has no other structure of this formula, so none was compared.", "The gap of a halide in r²SCAN+rVV10 is typically 25 to 35% too narrow, by our tests."], "structure": {"cell": {"a": 7.701, "b": 13.336, "c": 7.697, "beta": 109.48}, "sites": [["K", "4i", 0.2565, 0, 0.7455], ["K", "8j", 0.2446, 0.3293, 0.7461], ["Br", "2a", 0, 0, 0], ["Cl", "2d", 0, 0.5, 0.5], ["Cl", "4g", 0, 0.3333, 0], ["Cl", "4h", 0, 0.1648, 0.5]], "relaxed_in": "r²SCAN+rVV10", "before_relaxation": {"source": "a calculated one from the Alexandria database", "space_group": "C2/m", "cell": {"a": 7.868, "b": 13.625, "c": 7.883, "beta": 109.47}, "sites": [["K", "4i", 0.2579, 0, 0.7432], ["K", "8j", 0.2428, 0.328, 0.7446], ["Br", "2a", 0, 0, 0], ["Cl", "2d", 0, 0.5, 0.5], ["Cl", "4g", 0, 0.3332, 0], ["Cl", "4h", 0, 0.1647, 0.5]]}}, "values": {"formation_energy_eV_per_atom": -2.234, "energy_above_hull_meV_per_atom": 3, "cohesive_energy_eV_per_atom": 3.37, "band_gap_eV": 5.56, "gap_is_direct": true, "least_direct_gap_eV": 5.56, "density_g_per_cm3": 2.19, "volume_Å3_per_atom": 31.05, "magnetic_order": "none", "dimensions_of_bonding": 3, "is_polar": false, "nearest_neighbours_Å": {"K–Cl": 3.07, "K–Br": 3.21}, "neighbours": {"K1": "5 Cl (1 at 3.07, 2 at 3.13 and 2 at 3.14 Å) and 1 Br at 3.21 Å [KCl₅Br octahedron]", "K2": "5 Cl (1 at 3.09, 2 at 3.13 and 2 at 3.15 Å) and 1 Br at 3.21 Å [KCl₅Br octahedron]", "Br": "6 K at 3.21 Å", "Cl1": "6 K (2 at 3.07 and 4 at 3.15 Å)", "Cl2": "6 K (4 at 3.13 and 2 at 3.14 Å)", "Cl3": "6 K (2 at 3.09, 2 at 3.13 and 2 at 3.15 Å)"}, "lowest_mixture_of_other_formulas": [{"formula": "KCl", "space_group": "Fm-3m", "share_of_atoms": 0.833, "formation_energy_eV_per_atom": -2.288, "structure_is_from": "the Materials Project"}, {"formula": "KBr", "space_group": "Fm-3m", "share_of_atoms": 0.167, "formation_energy_eV_per_atom": -1.979, "structure_is_from": "the Materials Project"}], "energy_above_that_mixture_meV_per_atom": 3}, "notes_on_the_results": {"notes": ["The relaxed crystal is itself among the listed phases, one from Alexandria.", "No moments survive from a start with parallel spins.", "The band gap is direct, at Γ."], "on_the_method": {"known_error": "On compounds with a large volume per atom in our tests, it missed measured formation enthalpies by 0.06 eV per atom and volumes by 1.7% on average. Its competing phases and elements may have used any of our builds. Put on one zero, their energies agreed within 0.13 meV per atom in nine of ten, but about one magnetic run in fifty ended in another state."}}, "run_times": {"relaxation_and_ground_state": ["The learned potential PET-MAD, first guess at the structure, which DFT may not use (12 atoms): 14 s on 4 vCPUs (Intel Xeon).", "r²SCAN+rVV10 single point (12 atoms, 3×3×3 k-mesh, spin-polarised): 24 s on 4 vCPUs (Intel Xeon).", "r²SCAN+rVV10 single point (12 atoms, 5×5×5 k-mesh): 7 s on 16 vCPUs (AMD EPYC).", "r²SCAN+rVV10 relaxation (12 atoms, 3×3×3 k-mesh, 4 steps): 6 s on 16 vCPUs (AMD EPYC).", "r²SCAN+rVV10 single point with band energies (12 atoms, 3×3×3 k-mesh, bands at 80 k-points): 10 s on 16 vCPUs (AMD EPYC).", "r²SCAN+rVV10 single point with band energies (12 atoms, 3×3×3 k-mesh, bands at 5 k-points): 18 s on 4 vCPUs (Intel Xeon).", "Together these used 9.9 vCPU-minutes."]}}